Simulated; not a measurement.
{"title": "Electromigration: the electrons' wind on V as it jumps into a vacancy of VSi2", "method": "Plane-wave PAW DFT, at 570 eV with a Fermi–Dirac smearing of 0.1 eV and no spin–orbit coupling, in a cell of 162 sites at the cold lattice. r²SCAN relaxed this named jump's ends, from shaken starts, and its path, by a nudged elastic band of five images that also tried three routes to the side, and searched its start and top for lower electronic states. Other routes through the crystal weren't searched here. On a spline through that band, and with no further relaxation, 23 images (half of them by symmetry) gave self-consistent Hamiltonians on 4×4×4 k-points, which the program projected on s, p and d orbitals on 2×2×2. The highest energy is that of a parabola through the top three. The wind is from our own script, and not from that program. It sets each Hamiltonian into the infinite crystal, solves for the scattered waves at the Fermi level (broadened by 0.06 eV) to all orders, fills them as a current would with one relaxation time for all, in both spins, and sums their work on the atom and its yielding neighbours. Between images it interpolates the Hamiltonians by a cubic, and takes more points of that wherever the force peaks. PBEsol and RPBE take the same path, scaled to each one's own volume of the crystal, and start from the same spin state. This is a jump in the bulk, whereas atoms in a thin line mostly move along its boundaries and faces.", "our tests": "From cells of 64 sites to ones of 108 or 125, r²SCAN's K changed by 1 to 11% for the own atoms of Al, Cu and Mo, by 9 µΩ·cm (over half of a value near zero) for Rh's, and by 40% for Ni in NiAl. From about 100 sites to twice as many, it changed by 7% for that jump and by 4% for one of Al in CuAl2. Twice as many images changed it by 2% or less for Mn in Cu and Nb in Al3Nb, by 3 and 12 µΩ·cm (17% and nearly all, of values near zero) for Ir in IrAl and Rh in RhSi, and by 6 to 48% for Co in Cu, Rh, Ir, W and Co2Si, whose electronic state seems to switch on the way. A band of 11 images changed it by at most 5% in five crooked jumps, and twice the broadening raised Mo's by 11%. On unrelaxed jumps in PBEsol, a rough second route through the program's own linear response gave the force at the top within about 15% in Cu and Al and 35% in Mo. The single relaxation time is untested, and matters most where electrons and holes nearly cancel.", "lab check": "This method missed its lab check. Against 14 firmly measured effective charges times resistivities, nearly all in noble or simple metals, the main method had the wrong sign in 1 (sodium, whose cold cell distorted), and erred by a factor of 1.7 on average, with a wrong sign counted as tenfold. Against 14 less certain ones it had the wrong sign in 4, and the factor was 3.3. In transition metals its sign was wrong in 3 of 4. Most measurements include the direct force, and laboratories differ severalfold. We found none for Ru, Mo, Rh, Ir, W or a compound.", "host": {"formula": "VSi2", "structure": "C40", "space group": "P6_222 (180)", "a, b and c in r²SCAN, Å": [4.529, 4.529, 6.33]}, "jump": {"sites": "from the V site to another", "length, Å": 3.09, "in units of a, b and c": [0.5, 0.0, -0.33], "its path, in r²SCAN": "With its copies this jump leads through the whole crystal."}, "result": {"about": "K is the current's work over the whole jump, divided by the jump's length, the charge e and the current density. It's negative where the atom is pushed along the electrons' flow, towards the anode, and K over the metal's resistivity is the wind's part of this jump's effective charge Z*. The field's direct force isn't in it. An element's measured Z* combines all the jumps that carry it through the crystal, and a solute's also has the flow of vacancies around it.", "the wind's coefficient K, in µΩ·cm, for a current along the jump": {"r²SCAN": -145, "PBEsol": -122, "RPBE": -136}, "K with the Fermi level 0.05 eV lower and higher, in r²SCAN": [-127, -168], "direction": "As calculated, with the current along the jump, the wind pushes it along the electrons' flow in each method, and their range is 17% of their mean. K's real sign may be the opposite, since this method often had the wrong sign against the few, uncertain measurements in transition metals. This record's doubts may reach the sign too.", "K for other currents, over the jump's length in their direction, in r²SCAN": {"along c": -19, "across c": -254}, "the size of its mean force at 10 MA/cm², in r²SCAN, eV/µm": 0.14, "the highest energy over the start, with no current, eV": {"r²SCAN": 4.79, "PBEsol": 4.88, "RPBE": 4.53}, "rates": {"about": "The common logarithm of (kT/h) exp(−E/kT), per second, for this jump once the vacancy is there, with the highest energy as E. The prefactor is assumed, so it may be a power of ten or two off. In our tests, larger cells changed such barriers by up to 7%, or by up to about 2.5 powers of ten at 105 °C.", "105 °C": {"r²SCAN": -50.9, "PBEsol": -52.1, "RPBE": -47.5}, "400 °C": {"r²SCAN": -22.7, "PBEsol": -23.4, "RPBE": -20.8}}}, "along the path, in r²SCAN": {"the atom's progress along the jump at each image, Å": [-0.02, 0.07, 0.16, 0.27, 0.4, 0.54, 0.7, 0.87, 1.04, 1.21, 1.38, 1.55, 1.72, 1.88, 2.05, 2.22, 2.39, 2.55, 2.7, 2.83, 2.94, 3.03, 3.11], "energy at each image, eV": [0.0, 0.08, 0.31, 0.69, 1.23, 1.91, 2.68, 3.48, 4.16, 4.55, 4.74, 4.79, 4.74, 4.55, 4.16, 3.48, 2.68, 1.91, 1.23, 0.69, 0.31, 0.08, 0.0], "K in each stretch between images, µΩ·cm": [-96, -115, -141, -161, -164, -210, -236, -53, -191, -169, -10, -10, -170, -193, -52, -235, -208, -162, -160, -143, -115, -96], "its nearest atoms in r²SCAN, Å": {"at the start": ["3 Si at 2.48", "1 Si at 2.50", "1 Si at 2.57", "1 Si at 2.58", "1 Si at 2.59", "1 Si at 2.60", "1 Si at 2.61", "1 Si at 2.64"], "at the top": ["2 Si at 2.31", "2 Si at 2.32"]}, "its moment at each image, μB": [0.0, 0.0, 0.0, 0.0, 0.0, 0.0, 0.2, 0.7, 1.2, 1.3, 1.2, 1.2, 1.2, 1.3, 1.2, 0.7, 0.2, 0.0, 0.0, 0.0, 0.0, 0.0, 0.0], "the whole defect's resistivity, µΩ·cm per at.%": {"by our script, with Ziman's formula, along the jump": {"at the start": 66.2, "at the middle image": 114.0}, "at the start, as a mean over directions": {"by that formula": 76.7, "by the program's own solver, in r²SCAN": 69.9}}}, "doubts": ["Some of these results are doubtful; see the notes after them."], "series": ["The electrons' wind on the host atoms in conductors for wiring"], "structures, in r²SCAN": {"crystal": {"primitive vectors, Å": [[4.5288, 0.0, 0.0], [-2.2644, 3.9221, 0.0], [0.0, 0.0, 6.3297]], "atoms, Å": ["V -1.1322 1.961 1.0549", "V 1.1322 1.961 5.2747", "V 2.2644 0 3.1648", "Si 2.2644 2.6445 3.1648", "Si -1.158 3.2833 5.2747", "Si 1.158 3.2833 1.0549", "Si 0 1.2775 3.1648", "Si 3.4224 0.6388 5.2747", "Si 1.1064 0.6388 1.0549"], "supercell, in primitive vectors": [[0, 0, 2], [3, 0, 0], [0, 3, 0]]}, "the jump's two sites, Å": [[-1.1322, 1.961, 1.0549], [1.1322, 1.961, -1.0549]], "the atom and its nearest at the start, from its first site": ["V -0.008 0.004 0.017", "Si -1.13 0.685 2.115", "Si 1.143 -0.69 2.103", "Si 0.026 -1.31 -2.088", "Si -0.006 1.311 -2.11", "Si 2.246 1.238 -0.049", "Si -0.022 2.588 -0.006", "Si -2.24 1.322 -0.001", "Si 0.031 -2.592 0.006", "Si 2.283 -1.238 -0.05", "Si -2.288 -1.321 0.001", "V -1.13 -1.96 2.112", "V 1.134 1.963 2.113", "V -2.271 0.002 -2.113", "Si -1.133 3.24 2.107", "Si -2.225 2.592 -2.11", "Si 1.14 -3.232 2.11", "Si -3.398 -0.683 2.111", "Si 3.387 0.691 2.104"], "the atom and its nearest at the top, from its first site": ["V 1.132 0.074 -1.054", "Si 2.414 -1.44 0.132", "Si -0.149 -1.439 -2.241", "Si 2.507 1.515 0.145", "Si -0.242 1.514 -2.255", "Si 0.095 2.569 -0.055", "Si 2.169 2.57 -2.055", "Si 2.175 -2.491 -2.085", "Si 0.088 -2.492 -0.025", "Si 1.088 -0.624 2.065", "Si 1.176 -0.623 -4.175", "V 4.514 0.016 0.012", "V -2.25 0.016 -2.122", "V 1.144 1.94 2.103", "V 1.121 1.94 -4.213", "Si -2.257 1.331 -0.019", "Si 4.521 1.331 -2.09", "Si -2.297 -1.309 0.013", "Si 4.562 -1.309 -2.123", "Si -1.095 0.58 2.066", "Si 3.36 0.58 -4.176"]}, "notes_on_the_results": {"doubts": ["The search found moments, which the wind's runs have, but the path was relaxed without them."]}, "run_times": ["r²SCAN relaxation of the perfect crystal (9 atoms): 11 s on 8 vCPUs (AMD EPYC).", "r²SCAN relaxations and nudged elastic band in the DFT code, in which at least one calculation stopped for want of memory (161 atoms): 3,630 s on 16 vCPUs (AMD EPYC).", "r²SCAN relaxations and nudged elastic band in the DFT code (161 atoms): 168 s on one H200.", "r²SCAN single points along a jump, with their models in local orbitals, in the DFT code (161 atoms): 11,406 s on 32 vCPUs (AMD EPYC).", "PBEsol stresses of the perfect crystal, for its volume, in the DFT code (9 atoms): 23 s on 8 vCPUs (AMD EPYC).", "PBEsol single points along a jump, with their models in local orbitals, in the DFT code (161 atoms): 12,722 s on 32 vCPUs (Intel Xeon).", "RPBE stresses of the perfect crystal, for its volume, in the DFT code (9 atoms): 23 s on 8 vCPUs (AMD EPYC).", "RPBE single points along a jump, with their models in local orbitals, in the DFT code (161 atoms): 13,026 s on 32 vCPUs (Intel Xeon).", "r²SCAN residual resistivity in the DFT code, in which at least one calculation stopped for want of memory: 94 s on 16 vCPUs (AMD EPYC).", "r²SCAN residual resistivity in the DFT code (161 atoms): 70 s on one H200."]}